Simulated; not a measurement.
{"formula": "W2Co9Ni", "space_group": "P4/mmm", "property": "relaxed structure and formation energy", "method": {"name": "r²SCAN", "program": "dft", "known_error": "On magnetic metals in our tests, it missed measured formation enthalpies by 0.08 eV per atom and volumes by 2% on average. Its competing phases and elements may have used any of our builds. Put on one zero, their energies agreed within 0.13 meV per atom in nine of ten, but about one magnetic run in fifty ended in another state."}, "notes": ["A learned potential took the relaxation's first steps, and DFT finished it. No distortion of lower symmetry was looked for, except any that an order of spins or orbitals brings, so the crystal may be unstable against one.", "The values with spin–orbit coupling rest on a further run, with no atom moved and the spins started along c. All the others leave it out.", "The hull is built from a list of measured and predicted phases of these elements, in the same method. Most of those were relaxed by a learned potential and then loosely by DFT, which in a few left the potential's cell as it was.", "In our tests the cohesive energies of 22 transition metals missed by 0.4 eV per atom on average, and a compound carries its elements' errors in proportion.", "The states at the Fermi level are averaged over about 0.1 eV.", "A label such as Co1 counts that element's sites, in the structure's order.", "The formation energy is relative to bcc W, ferromagnetic fcc Co (lower in r²SCAN than its usual form) and ferromagnetic fcc Ni.", "Our list of phases has no other structure of this formula, so none was compared.", "r²SCAN puts the magnetic metals Cr, Fe and Co too low in energy beside many of their compounds, so one that has been made can seem unstable, most of all where that element is among its competing phases. In our tests, the formation energies of CoSb, Co₂P, Zr₂Co, HfCo₂, FeGe, FeSi and Cr₃Si lay about 0.1 to 0.2 eV per atom above measured ones, but those of Pt's alloys with Cr or Fe (CrPt₃, FePt, FePt₃ and Fe₃Pt) lay about as far below.", "r²SCAN can give a metal moments that are too large, or that the real one lacks, and can choose the wrong order."], "caution": "Some of these results are doubtful; see the notes after them.", "values": {"formation_energy_eV_per_atom": 0.132, "energy_above_hull_meV_per_atom": 140, "cohesive_energy_eV_per_atom": 5.13, "band_gap_eV": 0.0, "states_at_fermi_level_per_eV_per_atom": 0.74, "unenhanced_sommerfeld_coefficient_mJ_per_K2_per_mol_of_atoms": 1.74, "density_g_per_cm3": 11.86, "volume_Å3_per_atom": 11.16, "magnetic_order": "antiferromagnetic", "kind_of_order_is_decided_in_this_method": false, "net_moment_μB_per_formula_unit": 0.0, "formation_energy_with_spin_orbit_eV_per_atom": 0.135, "band_gap_with_spin_orbit_eV": 0.0, "states_at_fermi_level_with_spin_orbit_per_eV_per_atom": 0.73, "dimensions_of_bonding": 3, "is_polar": false, "nearest_neighbours_Å": {"Co–Co": 2.44, "Co–Ni": 2.44, "W–Co": 2.52}, "neighbours": {"W": "12 Co (4 at 2.52, 4 at 2.53 and 4 at 2.54 Å) [cuboctahedron]", "Co1": "8 Co at 2.44 Å and 4 Ni at 2.52 Å [cuboctahedron]", "Co2": "8 Co (4 at 2.50 and 4 at 2.52 Å) and 4 W at 2.53 Å [cuboctahedron]", "Co3": "8 Co (4 at 2.50 and 4 at 2.56 Å) and 4 W at 2.52 Å [cuboctahedron]", "Co4": "8 Co (2 at 2.44, 4 at 2.52 and 2 at 2.56 Å), 2 Ni at 2.44 Å and 2 W at 2.54 Å [cuboctahedron]", "Ni": "12 Co (8 at 2.44 and 4 at 2.52 Å) [cuboctahedron]"}, "shortest_distances_of_other_pairs_Å": {"W–Ni": 3.47, "W–W": 3.57, "Ni–Ni": 3.57}, "lowest_mixture_of_other_formulas": [{"formula": "Co", "share_of_atoms": 0.75}, {"formula": "W", "share_of_atoms": 0.139}, {"formula": "WNi3", "space_group": "Pmmn", "share_of_atoms": 0.111, "formation_energy_eV_per_atom": -0.068, "structure_is_by_analogy": true}], "energy_above_that_mixture_meV_per_atom": 140}, "structure": {"cell": {"a": 3.57, "c": 10.512}, "sites": [["W", "2g", 0, 0, 0.3299], ["Co", "1c", 0.5, 0.5, 0], ["Co", "2e", 0, 0.5, 0.5], ["Co", "2h", 0.5, 0.5, 0.3334], ["Co", "4i", 0, 0.5, 0.1583], ["Ni", "1a", 0, 0, 0]], "relaxed_in": "r²SCAN", "before_relaxation": {"source": "a calculated one from the Alexandria database", "space_group": "P4/mmm", "cell": {"a": 3.588, "c": 10.676}, "sites": [["W", "2g", 0, 0, 0.3293], ["Co", "1c", 0.5, 0.5, 0], ["Co", "2e", 0, 0.5, 0.5], ["Co", "2h", 0.5, 0.5, 0.3327], ["Co", "4i", 0, 0.5, 0.1598], ["Ni", "1a", 0, 0, 0]]}}, "notes_on_the_results": {"notes": ["The magnetic order is undecided, since the lowest states are too close to rank with confidence."]}, "run_times": {"relaxation_and_ground_state": ["The learned potential PET-OMat, first guess at the structure, which DFT may not use (12 atoms): 7 s on 4 vCPUs (Intel Xeon).", "r²SCAN single point, 14 runs (12 atoms): from 13 s (324 k-points, light settings) to 2.3 min (324 k-points, spin-polarised, light settings) on 4 vCPUs (Intel Xeon), summing to 11 min.", "r²SCAN single point, 19 runs (spin-polarised): from 20 s (24 atoms, 162 k-points, light settings) to 1.9 min (24 atoms, 360 k-points) on 16 vCPUs (Intel Xeon), summing to 19 min.", "r²SCAN relaxation, 3 runs (spin-polarised): from 34 s (12 atoms, 288 k-points, 6 steps) to 4.3 min (24 atoms, 144 k-points, 8 steps) on 16 vCPUs (Intel Xeon), summing to 6.2 min.", "r²SCAN single point, 2 runs (24 atoms, 192 k-points, spin-polarised, light settings): 37 s to 1.8 min each on 16 vCPUs.", "r²SCAN single point with band energies (24 atoms, 392 k-points, bands at 100 k-points, spin-polarised): 91 s on 16 vCPUs (Intel Xeon).", "r²SCAN single point with density of states (24 atoms, 98 k-points, 784-point k-mesh for the density of states, spin-polarised): 43 s on 16 vCPUs (Intel Xeon).", "r²SCAN+SOC single point with density of states (24 atoms, 98 k-points, 784-point k-mesh for the density of states): 3.5 min on 16 vCPUs (Intel Xeon).", "Together these used 9.7 vCPU-hours."]}}